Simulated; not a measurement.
{"formula": "CoNi2ZnN", "space_group": "P4/mmm", "property": "magnetocrystalline anisotropy and orbital moments", "method": {"name": "r²SCAN with spin–orbit coupling, in the projected form, by second variation, summed by tetrahedra", "program": "dft", "known_error": "On 20 ferromagnetic metals in our tests, given their measured structures and orders, it had the measured easy direction for 16 and the anisotropy constant within a factor of two for 10, but another order can reverse its sign. r²SCAN has no unique form for spins that can tilt. On 60 random magnets with small cells, in the DFT code but with smearing, older PAW data and coarser k-meshes, the spin–orbit part in its multicollinear form, which we trust less, differed from the projected form's by a median of 21%, and had the other sign for 6. In the projected form, second variation came within 10% of self-consistent runs for 56 of the 58 of those that had both."}, "notes": ["The anisotropy field is 2K/M, the magnetic hardness is √(K/μ₀M²), and the bound on the energy product is for a coercivity as large as that field.", "The anisotropy is for 0 K, and includes the dipolar energy. We haven't tested the orbital moments against measurements.", "The remaining notes are on the crystal's structure and ground state.", "r²SCAN can give a metal moments that are too large, or that the real one lacks, and can choose the wrong order."], "values": {"anisotropy_constant_MJ_per_m3": 0.17, "anisotropy_energy_meV_per_magnetic_atom": 0.056, "easy_axis": "c", "direction_is_clear_of_the_k_point_error": true, "anisotropy_field_T": 1.1, "magnetic_hardness_parameter": 1.18, "bound_on_the_energy_product_kJ_per_m3": 31, "spin_magnetisation_T": 0.4, "orbital_moments_μB": {"spins along c": {"Co": 0.064, "N": -0.001}, "spins along a": {"Co": 0.027, "N": 0.005}}}, "structure": {"cell": {"a": 3.753, "c": 3.681}, "sites": [["Co", "1a", 0, 0, 0], ["Ni", "2e", 0, 0.5, 0.5], ["Zn", "1c", 0.5, 0.5, 0], ["N", "1b", 0, 0, 0.5]], "relaxed_in": "r²SCAN", "starting_structure": "a calculated one from the Alexandria database"}, "ground_state": {"method": "r²SCAN", "program": "dft", "energy_above_hull_meV_per_atom": 0, "magnetic_order": "ferromagnetic"}, "notes_on_the_results": {"notes": ["Spin–orbit coupling is added to the collinear state by second variation. In r²SCAN the spin moments within atomic spheres are Co 1.37, Ni 0.15, N 0.11 μB.", "The easy axis is c. Spins at right angles to it, along a, cost 0.056 meV per magnetic atom more, so K = 0.173 MJ/m³, to within about 0.034 from the k-points and how they are summed.", "In meV per magnetic atom, the energy along a less that along c is made of +0.048 from spin–orbit coupling in second variation with smearing, −0.005 from removing the smearing and +0.013 from the dipolar fields between the atoms (without a sample's shape). Half the change in each element's spin–orbit energy is Co +0.080, Ni −0.047, Zn +0.018, N −0.006. That splits what two elements cause together equally between them, and would add up to the first part if second order were exact.", "Orbital moments are means over a site's atoms, projected on orthogonalised (Löwdin) atomic orbitals, in second variation, and positive where parallel to the atom's spin.", "The dipolar part is summed over the spin density of the run without spin–orbit coupling. It leaves out each atom's field on itself, taking an atom to be all the points that lie nearest to it. With touching spheres as the atoms, it would be +0.012 meV per magnetic atom, in place of +0.013.", "In its projected form, r²SCAN sees the spin density only along the direction that is being tested, so a tilt of the spins away from that direction has no exchange field.", "The finest k-mesh has 5,488 points. The directions' energies are summed on it by tetrahedra, which have no smearing but converge more slowly with the k-mesh. The density, the spin and orbital moments and the elements' shares have a Gaussian smearing of 0.1 eV. The PAW data and the cutoff, of 561 eV, are the defaults of the DFT code."]}, "run_times": {"this_property": ["r²SCAN single point (5 atoms, 686 k-points, spin-polarised): 17 s on 4 vCPUs (Intel Xeon).", "NumPy and SciPy, dipolar sum over the spin density: 3 s on 4 vCPUs (Intel Xeon).", "r²SCAN single point with force-theorem magnetic anisotropy, continued from the converged state (5 atoms, 686 k-points, 5,488-point k-mesh for the non-self-consistent bands, spin-polarised): 2.0 min on 4 vCPUs (Intel Xeon).", "Together these used 9.5 vCPU-minutes."]}}